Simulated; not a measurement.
{"formula": "Rb2(C6HO4Cl2)2(C6H2O4Cl2)·6H2O", "space_group": "P-1", "property": "point defect", "of": {"defect": "Cl vacancy", "site_is_one_of": [["Cl", "2i", 0.1192, 0.6162, 0.1529], ["Cl", "2i", 0.1755, 0.7351, 0.7981], ["Cl", "2i", 0.4555, 0.3169, 0.4522]]}, "method": {"name": "HSE06 supercell at one k-point, with the atoms held where r²SCAN+rVV10 left them after a search in PBEsol, and corrected for its size", "program": "VASP 6.6.1, with our DFT code for the band gap and the permittivities, and pydefect 0.10.1 for the correction", "known_error": "Seven anion vacancies' levels were 0.5 eV from measured ones on average."}, "notes": ["Charges from +3 to −1 were calculated, in a supercell of 120 atoms whose images lie 9.4 Å apart. There, at one mean-value k-point, away from Γ, VASP relaxed eleven defect structures with PBEsol, and then, with r²SCAN+rVV10, the best at each charge that the defect held. A relaxation stops, often at its first step in the second functional, once it is predicted to gain under 4 meV more in the first or 8 meV in the second, and that gain is counted. One that runs out of steps may have up to 50 meV left. The size correction (after Kumagai and Oba) uses a static permittivity of 5.1 to 8.7 by axis.", "Only the nearest neighbours are listed, so longer bonds may be left out.", "The remaining notes are on the crystal's structure and ground state.", "The gap in r²SCAN+rVV10 is typically 20 to 30% too narrow, by our tests."], "caution": "Some of these results are doubtful; see the notes after them.", "structure": {"cell": {"a": 9.085, "b": 9.1, "c": 9.418, "alpha": 93.26, "beta": 97.67, "gamma": 117.9}, "sites": [["Rb", "2i", 0.1701, 0.2611, 0.0512], ["H", "2i", -0.0067, 0.3363, 0.5475], ["H", "2i", 0.0455, 0.9397, 0.7001], ["H", "2i", 0.0871, 0.2219, 0.4119], ["H", "2i", 0.162, 0.4857, 0.5195], ["H", "2i", 0.144, 0.0445, 0.3989], ["H", "2i", 0.2314, 0.4001, 0.7164], ["H", "2i", 0.3674, 0.5553, 0.8281], ["H", "2i", 0.433, 0.3697, 0.804], ["C", "2i", 0.3122, 0.7909, 0.1621], ["C", "2i", 0.312, 0.9444, 0.1365], ["C", "2i", 0.3334, 0.9862, 0.4679], ["C", "2i", 0.3564, 0.8362, 0.4933], ["C", "2i", 0.3688, 0.9141, 0.8174], ["C", "2i", 0.3713, 0.0689, 0.804], ["C", "2i", 0.4578, 0.7773, 0.1804], ["C", "2i", 0.4743, 0.1406, 0.4757], ["C", "2i", 0.4843, 0.1021, 0.1468], ["O", "2i", 0.0765, 0.1343, 0.3374], ["O", "2i", 0.1125, 0.3716, 0.5447], ["O", "2i", 0.1769, 0.952, 0.4414], ["O", "2i", 0.1826, 0.9565, 0.1061], ["O", "2i", 0.2282, 0.6986, 0.4847], ["O", "2i", 0.2446, 0.0901, 0.7807], ["O", "2i", 0.3087, 0.432, 0.8102], ["O", "2i", 0.4521, 0.6328, 0.1877], ["O", "2i", 0.4818, 0.2336, 0.1216], ["Cl", "2i", 0.1192, 0.6162, 0.1529], ["Cl", "2i", 0.1755, 0.7351, 0.7981], ["Cl", "2i", 0.4555, 0.3169, 0.4522]], "relaxed_in": "r²SCAN+rVV10", "starting_structure": "a measured one from the Crystallography Open Database"}, "values": {"host_band_gap_eV": 2.03, "stable_charges": [1, 0], "transition_levels": [{"charges": "+1/0", "above_valence_band_eV": null, "below_conduction_band_eV": null}]}, "ground_state": {"method": "r²SCAN+rVV10", "program": "our DFT code", "energy_above_hull_meV_per_atom": 216, "magnetic_order": "none"}, "notes_on_the_results": {"notes": ["VASP then ran HSE06 on two of the defect's structures and on the perfect cell, with the atoms held. Those are the states that were stable in r²SCAN or might become so, and the hybrid hasn't tested any other charge. The valence-band top is the perfect cell's highest level, moved by r²SCAN's step from its k-point to the true top, and the gap of 2.0 eV is HSE06's by our DFT code.", "A carrier that is widely spread in r²SCAN isn't shown to be localised in the hybrid. In so small a cell its exchange with itself and the size correction then make its level too deep, so that isn't settled.", "As the Fermi level rises through the gap, the defect's charge goes from +1 to 0. (+1/0) isn't settled, and came out 1.62 eV above the valence-band top and 0.40 eV below the conduction-band bottom. No negative state was found to be stable in the gap.", "Counting from the valence-band top, the study from r²SCAN+rVV10's energies, in the same gap, has (+1/0) not settled.", "At a charge of +1, one O atom nearby moves 1.9 Å towards the site, and then has 1 C at 1.16 Å, and two C have formed a bond of 1.51 Å. At a charge of 0, with one unpaired electron and 69% of the atoms' spin on three O and three C, one O atom nearby moves 1.9 Å towards the site, and then has 1 C at 1.16 Å, and 4 atoms have between them formed 1 H–O bond of 1.07 Å and 1 C–C bond of 1.50 Å.", "At a charge of 0, HSE06 leaves a force of 1.1 eV/Å, net of any in the perfect cell, on an atom, so that state might gain up to some tenths of an eV by relaxing. At a charge of 0 the structure wasn't relaxed in the hybrid, and may spread the electron too far in so polar a crystal, so its level may be deeper.", "It didn't settle on every site, so a lower one may have been missed.", "The remaining notes are on the crystal's structure and ground state.", "Its volume ends 7% smaller than in the measured structure from which it began.", "The crystal's strongest bonds, judged by their lengths, formed layers before its relaxation, and now form a three-dimensional network."]}, "run_times": {"this_property": ["Our DFT code, r²SCAN single point, 2 runs (60 atoms): 12 s (18 k-points) and 28 s (60 k-points) on 16 vCPUs (AMD EPYC).", "Our DFT code, r²SCAN single point with band energies, 3 runs (60 atoms): from 18 s (18 k-points, bands at 22 k-points) to 38 s (18 k-points, bands at 96 k-points) on 16 vCPUs, summing to 77 s.", "Our DFT code, HSE06 single point with band energies (60 atoms, 18 k-points, bands at 1 k-point): 6.0 min on 32 vCPUs (AMD EPYC).", "Our DFT code, r²SCAN DFPT Γ-point phonons, permittivity and Born charges with their ground state (60 atoms, 48 k-points, further k-points of its own for the field's response): 13 min on 16 vCPUs (AMD EPYC).", "pydefect, finite-size charge corrections, 23 runs: 2 to 4 s each on 4 vCPUs (AMD EPYC), summing to 68 s.", "Its runs, timed or not, include those on the perfect crystal, and the semilocal search for the defect's structures."]}}